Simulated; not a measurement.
{"formula": "Rb2HgTeS", "space_group": "P2_1/m", "property": "effective masses", "method": {"name": "r²SCAN+rVV10 without spin–orbit coupling or phonons, as the bare bands' conductivity masses, averaged over each edge's carriers at 300 K", "program": "The DFT code and BoltzTraP2 26.3.1", "known_error": "In our tests against HSE06 with spin–orbit coupling, r²SCAN's mean masses were 8% off for the electrons of 12 semiconductors and 13% off for the holes of nine, which were mostly too light."}, "notes": ["A carrier's mass is the harmonic mean over directions.", "The distance to the next band is the least at one k-point, among the states within 0.1 eV of the edge.", "Spin–orbit coupling on its heavy atoms can change the masses markedly.", "The remaining notes are on the crystal's structure and ground state.", "The gap in r²SCAN+rVV10 is typically 20 to 30% too narrow, by our tests."], "structure": {"cell": {"a": 8.22, "b": 4.623, "c": 10.373, "beta": 106.4}, "sites": [["Rb", "2e", 0.1783, 0.25, 0.3945], ["Rb", "2e", 0.2188, 0.25, 0.9672], ["Hg", "2e", 0.5173, 0.25, 0.7405], ["Te", "2e", 0.6885, 0.25, 0.3028], ["S", "2e", 0.8211, 0.25, 0.8213]], "relaxed_in": "r²SCAN+rVV10", "starting_structure": "a calculated one from the Alexandria database"}, "values": {"electron_mass_mₑ": 0.26, "electron_masses_by_direction_mₑ": {"along b": 0.13, "at 2° from the normal to the bc plane": 0.36, "at 2° from c": 0.97}, "electron_density_of_states_mass_mₑ": 0.33, "effective_density_of_conduction_states_at_300_K_per_cm3": 4.8e+18, "conduction_bottom_at": "Γ", "distance_to_the_next_conduction_band_eV": 0.3, "hole_mass_mₑ": 0.56, "hole_masses_by_direction_mₑ": {"along b": 0.2, "at 2° from c": 3.0, "at 2° from the normal to the bc plane": 6.9}, "hole_density_of_states_mass_mₑ": 1.3, "effective_density_of_valence_states_at_300_K_per_cm3": 3.6e+19, "valence_top_at": "Γ", "distance_to_the_next_valence_band_eV": 0.07}, "ground_state": {"method": "r²SCAN+rVV10", "program": "dft", "energy_above_hull_meV_per_atom": 25, "magnetic_order": "none"}, "run_times": {"this_property": ["r²SCAN+rVV10 single point with band energies, 6 runs (10 atoms, 30 k-points): from 7 s (bands at 117 k-points) to 22 s (bands at 253 k-points) on 16 vCPUs, summing to 87 s.", "BoltzTraP2, band interpolation and Boltzmann transport (10 atoms, 4 bands, 647 irreducible k-points): 22 s on 4 vCPUs (AMD EPYC).", "Together these used 25 vCPU-minutes."]}}